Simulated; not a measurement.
{"material": "amorphous SiO₂/largely crystalline HfO₂ with an oxide layer of 50% Gd and 50% Ti", "family": "dipole layers between amorphous silica and largely crystalline hafnia", "design": {"dopant": "Gd", "codopant": "Ti", "share": 50}, "added_cations_1e14_per_cm2": {"Gd": 3.63, "Ti": 3.63}, "method": "Learned potentials made this structure. NEP89 quenched the two films, and PET-MAD relaxed them, and then, with every mass set to 25 u, melted the middle of the stack at 5000 K, held it at 3200 K for 4.5 ps, cooled it to 1400 K in 9 ps and then to 100 K, and relaxed it. r²SCAN in VASP at 420 eV (PAW, Γ point, dipole correction) then relaxed it for up to 12 steps, towards 0.12 eV/Å. Atoms tagged 0 stayed where the potentials put them, and those tagged 2 moved as one body. A threshold shift is the vacuum step of a blank, which is the same stack with a layer of HfO₂, less this stack's. The learned potential is poor for open 4f shells, so it melted Y in place of Gd, and only the DFT relaxation tells the two apart. There Gd is trivalent, with its 4f electrons held in the core, so their levels are left out of the gap. Our DFT code has no PAW file of Eu, Gd or Yb with 4f in the core, so VASP calculated these cells. The undoped ones are our DFT code's.", "check_against_measurements": "This method missed its check: for six elements, differences between mean shifts were 0.32 V off, where 0.25 was allowed and predicting no change gives 0.44. That supports a large change's direction, and not its size. The other quantities are unchecked. Measured with Gd alone, in other stacks: about −0.35 V from a cap of unknown dose, though +0.11 V without the gate's silicon overlayer (Caraveo-Frescas et al., Applied Physics Letters, 2012). Measured with Ti alone, in other stacks: about +0.25 V for 1 nm of its oxide (Maeng et al., Applied Physics Letters 96, 082905, 2010).", "limits": "There is no silicon channel, gate metal or fixed charge, and the layer was put at the interface by hand. The potentials have no explicit long-range electrostatics. PET-MAD's energies favour large dipoles more than r²SCAN's do, so it probably exaggerates differences between layers. The slab's free faces can set its gap. The melt's height is fixed by an assumed volume for each oxide, which the added thickness mostly repeats.", "note": "This is one small glass. Its step scatters from glass to glass by 0.6 to 1.2 V, depending on the layer, so only the mean of many is a prediction. A state's shares are of its weight inside VASP's PAW spheres, and another division would give other shares.", "zero_of_the_shifts": "The blank only adds HfO₂ to HfO₂, which should shift nothing, yet its vacuum step lies 0.26 ± 0.05 V from that of the stack with no layer, for an unknown cause. So the zero of these shifts is unsure by about that much, and those from the blank were mostly more negative than the measured ones.", "threshold_shift_of_all_cells_V": {"mean": -0.309, "standard_error": 0.072, "cells": 126, "mean_from_the_stack_with_no_layer": -0.04}, "r2SCAN": {"vacuum_step_hafnia_less_silica_eV": -1.843, "slab_gap_eV": 3.282, "highest_filled_state_shares": {"Si": 0.0, "O": 0.95, "Hf": 0.01, "Gd": 0.01, "Ti": 0.03}, "lowest_empty_state_shares": {"Si": 0.0, "O": 0.09, "Hf": 0.03, "Gd": 0.01, "Ti": 0.87}, "threshold_shift_V": -0.132, "largest_force_left_eV_per_angstrom": 0.198, "dopants": {"Gd": {"effective_coordination_number": 5.68, "oxygen_bond_angstrom": 2.332, "share_of_its_oxygens_on_Si": 0.52, "share_of_its_oxygens_on_Hf": 0.62}, "Ti": {"effective_coordination_number": 4.92, "oxygen_bond_angstrom": 1.924, "share_of_its_oxygens_on_Si": 0.3, "share_of_its_oxygens_on_Hf": 0.7}}, "Si_O_Si_bridges": 41, "oxygens_on_one_Si": 15, "O_O_bonds": 0}, "structure_from_the_learned_potentials": {"cell_angstrom": [10.5, 10.5, 29.0], "elements": "Si Si O O O Si O Si Si O O Si O O Si O O O O O O Si O O Si Si Si Si O O O Si O O O O Si O Si O O O O O Si O O O Si O O Si O Si O O Si O O O Si O Si O O O O O Si O Si O O O O Hf O Hf O Hf O O Hf O Hf Hf O O Hf O O O Hf O Hf O Hf O O O Hf O Hf O Hf Hf O Hf O O O O O O O O O O O O Hf O O O O Hf Hf O O Hf O O O Hf Hf Hf O Hf O O Hf O O O Gd Gd Gd O O O Ti O O Gd O O O Ti Ti O O O Ti O O O", "tags": "0110110001000111101101101011110110011101111111001001001110100000110001002121111122221222211212122111112211122121112121212212121212222122211122111111111111111111111111", "positions_angstrom": [[5.265, 9.789, 6.195], [7.521, 5.763, 9.27], [6.075, 1.92, 15.635], [4.364, 3.748, 6.6], [8.588, 5.262, 10.348], [3.045, 4.504, 15.263], [2.082, 4.79, 7.251], [4.171, 7.804, 8.209], [0.012, 1.104, 6.922], [4.779, 8.281, 12.247], [4.382, 6.175, 7.928], [0.307, 8.926, 5.931], [2.952, 1.602, 7.405], [1.941, 1.872, 12.18], [9.683, 9.404, 11.048], [9.404, 10.22, 15.785], [6.047, 5.652, 12.944], [5.263, 8.869, 7.573], [10.238, 3.849, 11.653], [0.553, 10.318, 11.135], [6.665, 4.502, 8.721], [3.645, 7.532, 11.261], [1.795, 2.932, 9.135], [0.81, 10.486, 6.034], [2.011, 0.461, 11.394], [8.231, 9.89, 6.168], [0.676, 7.02, 12.019], [5.602, 5.535, 11.394], [2.188, 3.651, 16.355], [3.112, 10.161, 12.25], [0.596, 0.721, 8.42], [8.948, 8.638, 15.234], [0.548, 6.112, 13.359], [3.448, 6.298, 5.559], [4.139, 8.991, 5.269], [8.416, 10.374, 11.433], [4.636, 9.895, 12.677], [7.15, 1.972, 10.281], [2.056, 1.378, 8.738], [2.159, 7.706, 11.857], [9.36, 8.565, 9.683], [0.788, 1.978, 14.493], [6.419, 6.47, 10.281], [7.48, 2.025, 12.909], [10.144, 4.804, 10.36], [3.573, 1.64, 14.372], [1.498, 8.148, 5.14], [10.365, 4.466, 8.727], [2.225, 2.266, 13.727], [6.758, 9.815, 5.509], [2.825, 8.132, 7.35], [6.229, 3.168, 9.633], [8.307, 6.558, 8.02], [2.994, 7.885, 5.743], [3.869, 8.116, 9.762], [2.742, 0.607, 9.948], [7.259, 1.044, 11.659], [8.932, 0.849, 6.559], [10.031, 8.191, 12.074], [9.318, 9.075, 5.241], [3.603, 5.219, 6.82], [0.397, 2.699, 6.812], [4.455, 2.186, 7.207], [5.073, 0.924, 6.37], [5.637, 3.925, 10.99], [0.538, 6.137, 10.661], [5.297, 2.321, 8.606], [10.45, 8.149, 7.349], [1.056, 3.74, 7.92], [4.044, 5.978, 11.265], [9.045, 8.014, 8.178], [8.076, 9.159, 7.601], [2.113, 5.642, 23.801], [4.644, 4.24, 15.443], [9.109, 5.642, 23.797], [5.888, 8.529, 18.106], [7.971, 4.469, 14.82], [3.903, 5.641, 19.76], [2.287, 6.882, 19.527], [7.247, 0.737, 19.71], [9.102, 2.832, 23.857], [2.108, 0.391, 23.807], [0.36, 1.683, 23.435], [0.364, 0.43, 21.851], [9.15, 3.036, 18.09], [9.115, 9.521, 22.337], [9.114, 0.393, 23.808], [0.359, 3.156, 22.048], [3.861, 6.932, 23.433], [7.617, 9.955, 18.061], [5.734, 9.689, 20.032], [5.61, 8.082, 23.86], [7.24, 5.717, 19.69], [5.606, 0.391, 23.793], [0.454, 0.837, 16.161], [7.368, 0.424, 21.85], [2.112, 4.269, 22.329], [9.057, 4.816, 20.19], [2.106, 4.414, 20.202], [2.23, 1.694, 19.774], [7.453, 0.599, 16.249], [3.717, 9.125, 18.377], [9.106, 4.267, 22.331], [7.347, 5.678, 21.851], [0.466, 5.661, 19.775], [3.871, 0.431, 19.554], [7.455, 9.45, 14.914], [5.604, 4.272, 22.333], [2.113, 2.834, 23.858], [7.668, 7.594, 19.09], [2.111, 8.084, 23.859], [5.795, 0.252, 11.928], [2.31, 10.472, 16.007], [5.442, 1.687, 19.682], [7.365, 8.402, 22.048], [0.543, 1.837, 17.925], [5.606, 5.64, 23.811], [9.143, 9.781, 20.182], [3.849, 0.422, 21.846], [3.833, 4.352, 18.28], [5.612, 9.513, 22.33], [5.603, 2.832, 23.858], [1.996, 9.7, 20.192], [3.862, 8.398, 22.04], [10.181, 5.585, 15.811], [3.856, 1.682, 23.427], [2.144, 3.203, 18.315], [3.858, 3.146, 22.032], [5.328, 6.844, 19.145], [7.36, 6.931, 23.435], [0.364, 8.402, 22.038], [0.365, 5.679, 21.846], [7.353, 3.152, 22.038], [0.427, 0.596, 19.722], [0.364, 6.936, 23.429], [2.112, 9.52, 22.331], [3.865, 5.675, 21.849], [8.154, 5.975, 16.127], [9.124, 2.107, 16.318], [10.341, 7.431, 19.194], [7.356, 1.685, 23.429], [9.116, 8.082, 23.86], [0.36, 9.786, 18.137], [7.307, 2.004, 18.037], [6.039, 7.752, 14.375], [5.425, 3.042, 17.513], [6.222, 3.496, 13.954], [4.762, 9.752, 14.289], [5.686, 4.538, 20.226], [9.171, 1.828, 19.727], [9.171, 8.641, 18.585], [6.307, 7.169, 16.501], [8.199, 7.236, 14.513], [10.108, 4.134, 13.78], [1.582, 7.622, 16.981], [0.334, 4.315, 18.309], [3.738, 1.58, 17.595], [4.011, 0.47, 15.815], [1.95, 8.44, 18.496], [7.724, 4.754, 17.869], [2.655, 6.073, 15.158], [8.956, 7.921, 16.786], [0.934, 6.842, 15.363], [2.408, 3.885, 13.822], [5.496, 10.104, 16.76], [0.027, 8.319, 14.763]]}, "structure_after_r2SCAN": {"cell_angstrom": [10.5, 10.5, 29.0], "elements": "Si Si O O O Si O Si Si O O Si O O Si O O O O O O Si O O Si Si Si Si O O O Si O O O O Si O Si O O O O O Si O O O Si O O Si O Si O O Si O O O Si O Si O O O O O Si O Si O O O O Hf O Hf O Hf O O Hf O Hf Hf O O Hf O O O Hf O Hf O Hf O O O Hf O Hf O Hf Hf O Hf O O O O O O O O O O O O Hf O O O O Hf Hf O O Hf O O O Hf Hf Hf O Hf O O Hf O O O Gd Gd Gd O O O Ti O O Gd O O O Ti Ti O O O Ti O O O", "tags": "0110110001000111101101101011110110011101111111001001001110100000110001002121111122221222211212122111112211122121112121212212121212222122211122111111111111111111111111", "positions_angstrom": [[5.265, 9.789, 6.195], [7.552, 5.754, 9.244], [6.336, 1.925, 15.347], [4.364, 3.748, 6.6], [8.595, 5.249, 10.348], [3.442, 4.587, 14.94], [2.082, 4.79, 7.251], [4.171, 7.804, 8.209], [0.012, 1.104, 6.922], [4.852, 8.263, 12.124], [4.382, 6.175, 7.928], [0.307, 8.926, 5.931], [2.952, 1.602, 7.405], [2.264, 1.928, 11.886], [9.798, 9.372, 11.002], [9.764, 10.301, 15.387], [6.152, 5.753, 12.809], [5.263, 8.869, 7.573], [10.247, 3.739, 11.585], [0.651, 10.308, 11.164], [6.665, 4.502, 8.721], [3.675, 7.504, 11.218], [1.801, 2.927, 9.141], [0.81, 10.486, 6.034], [2.139, 0.422, 11.302], [8.231, 9.89, 6.168], [0.74, 6.946, 11.964], [5.648, 5.569, 11.295], [2.551, 3.701, 15.969], [3.205, 10.122, 12.202], [0.596, 0.721, 8.42], [9.314, 8.679, 14.866], [0.666, 5.964, 13.25], [3.448, 6.298, 5.559], [4.139, 8.991, 5.269], [8.523, 10.332, 11.328], [4.764, 9.892, 12.516], [7.252, 1.991, 10.22], [2.056, 1.378, 8.738], [2.206, 7.665, 11.832], [9.439, 8.546, 9.653], [1.29, 2.04, 14.196], [6.44, 6.51, 10.193], [7.687, 1.895, 12.85], [10.149, 4.755, 10.35], [4.07, 1.705, 13.961], [1.498, 8.148, 5.14], [10.365, 4.466, 8.727], [2.69, 2.361, 13.388], [6.758, 9.815, 5.509], [2.825, 8.132, 7.35], [6.275, 3.15, 9.602], [8.307, 6.558, 8.02], [2.994, 7.885, 5.743], [3.864, 8.131, 9.744], [2.796, 0.482, 9.823], [7.393, 1.0, 11.551], [8.932, 0.849, 6.559], [10.105, 8.129, 12.002], [9.318, 9.075, 5.241], [3.603, 5.219, 6.82], [0.397, 2.699, 6.812], [4.455, 2.186, 7.207], [5.073, 0.924, 6.37], [5.742, 3.919, 11.003], [0.58, 6.069, 10.614], [5.297, 2.321, 8.606], [10.45, 8.149, 7.349], [1.056, 3.74, 7.92], [4.079, 5.946, 11.178], [9.045, 8.014, 8.178], [8.076, 9.159, 7.601], [2.571, 5.699, 23.346], [5.026, 4.376, 15.253], [9.567, 5.699, 23.342], [6.314, 8.586, 17.778], [8.107, 4.507, 14.549], [4.343, 5.696, 19.336], [2.74, 6.912, 19.097], [7.762, 0.769, 19.267], [9.56, 2.889, 23.402], [2.566, 0.448, 23.352], [0.818, 1.74, 22.98], [0.822, 0.487, 21.396], [9.634, 3.097, 17.635], [9.574, 9.578, 21.882], [9.572, 0.45, 23.354], [0.817, 3.213, 21.594], [4.319, 6.988, 22.978], [8.061, 9.972, 17.651], [6.194, 9.743, 19.631], [6.069, 8.138, 23.405], [7.678, 5.766, 19.294], [6.064, 0.448, 23.338], [0.878, 0.844, 15.787], [7.827, 0.481, 21.396], [2.57, 4.326, 21.875], [9.515, 4.884, 19.764], [2.554, 4.465, 19.786], [2.666, 1.733, 19.382], [7.8, 0.626, 15.834], [4.166, 9.176, 17.996], [9.564, 4.324, 21.876], [7.805, 5.735, 21.396], [0.921, 5.714, 19.347], [4.33, 0.498, 19.124], [7.821, 9.487, 14.534], [6.062, 4.328, 21.879], [2.571, 2.89, 23.403], [8.118, 7.62, 18.706], [2.569, 8.141, 23.404], [5.904, 0.239, 11.736], [2.748, 10.602, 15.672], [5.95, 1.713, 19.227], [7.824, 8.459, 21.593], [0.972, 1.872, 17.519], [6.064, 5.696, 23.357], [9.582, 9.849, 19.754], [4.307, 0.479, 21.391], [4.228, 4.413, 17.877], [6.07, 9.57, 21.875], [6.062, 2.889, 23.403], [2.425, 9.751, 19.755], [4.32, 8.455, 21.585], [10.417, 5.546, 15.652], [4.314, 1.739, 22.972], [2.59, 3.234, 17.922], [4.316, 3.203, 21.577], [5.786, 6.906, 18.821], [7.818, 6.988, 22.98], [0.822, 8.459, 21.583], [0.824, 5.736, 21.391], [7.812, 3.209, 21.584], [0.871, 0.656, 19.291], [0.822, 6.992, 22.974], [2.571, 9.576, 21.877], [4.323, 5.732, 21.394], [8.439, 6.012, 15.803], [9.658, 2.334, 15.785], [10.82, 7.5, 18.798], [7.815, 1.742, 22.974], [9.574, 8.138, 23.406], [0.772, 9.85, 17.7], [7.857, 1.978, 17.558], [6.344, 7.77, 14.086], [5.938, 3.156, 17.239], [6.329, 3.51, 13.611], [5.059, 9.762, 14.103], [6.125, 4.56, 19.772], [9.633, 1.888, 19.297], [9.608, 8.682, 18.165], [6.671, 7.219, 16.215], [8.544, 7.251, 14.197], [10.205, 3.877, 13.759], [1.96, 7.649, 16.605], [0.794, 4.338, 17.931], [4.168, 1.67, 17.275], [4.48, 0.602, 15.504], [2.368, 8.487, 18.099], [8.095, 4.749, 17.518], [2.96, 6.13, 14.816], [9.327, 7.97, 16.414], [1.197, 6.787, 15.072], [3.027, 3.948, 13.447], [5.957, 10.184, 16.448], [0.415, 8.339, 14.452]]}, "run_times": ["melt and quench of 2 cells with the learned potential PET-MAD, 64 runs (166 atoms): 3,699 to 5,642 s each on 4 vCPUs (AMD EPYC).", "r²SCAN relaxation in VASP, 128 runs (166 atoms): 1,316 to 18,866 s each on 16 vCPUs (AMD EPYC, Intel Xeon).", "HSE06 single point in VASP, 4 runs (166 atoms): 1,279 to 2,992 s each on 16 vCPUs (AMD EPYC, Intel Xeon)."]}